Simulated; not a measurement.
{"formula": "Ba2CmMoO6", "space_group": "P-1", "property": "magnetic ground state among collinear orders", "method": {"name": "r²SCAN+U (U = 2.7 eV on Mo)", "program": "dft", "known_error": "On oxides and halides with a U in our tests, it told rightly whether a magnet has a net moment or is an antiferromagnet in 158 of 184, missed measured ordered moments by 0.3 μB on average, and gave an order to 10 of 11 that really have none."}, "notes": ["The moments are spins alone, and a site's is that within a sphere whose radius is about 0.4 of its atom's shortest bond. That holds only a third to three quarters of a 4d or 5d ion's spin.", "A label such as O3 counts that element's sites, in the structure's order.", "The values with spin–orbit coupling rest on a further run, with no atom moved and the spins started along c. All the others leave it out.", "Nearly all the compounds of Cm from which the hull is built are copies of like elements' compounds, so a missing competing phase is likelier than usual.", "The gap in r²SCAN+U may be too narrow, but a U on Mo or W can also open a gap in a crystal that is really a metal.", "With a U, an order of the d orbitals can distort a crystal far more than it really does."], "caution": "Some of these results are doubtful; see the notes after them.", "structure": {"cell": {"a": 5.973, "b": 5.991, "c": 6.013, "alpha": 119.08, "beta": 119.24, "gamma": 91.11}, "sites": [["Ba", "2i", 0.2484, 0.7448, 0.4954], ["Cm", "1a", 0, 0, 0], ["Mo", "1e", 0.5, 0.5, 0], ["O", "2i", 0.2293, 0.6964, 0.0035], ["O", "2i", 0.2756, 0.2827, 0.532], ["O", "2i", 0.3014, 0.2261, 0.9771]], "relaxed_in": "r²SCAN+U (U = 2.7 eV on Mo)", "starting_structure": "a calculated one, made by putting other elements into a structure from the Materials Project or the Crystallography Open Database, with its cell estimated from like compounds, by learned potentials and a fit to DFT's volumes"}, "values": {"magnetic_order": "antiferromagnetic", "kind_of_order_is_decided_in_this_method": true, "net_moment_μB_per_formula_unit": 0.0, "site_moments_μB": {"Cm": [6.28, -6.28], "Mo": [0.52, -0.52], "O3": [0.03, -0.03]}, "with_spin_orbit": {"sizes_of_spin_moments_μB": {"Cm": 6.09, "Mo": 0.52}}, "without_it_on_the_same_k_points": {"sizes_of_spin_moments_μB": {"Cm": 6.28, "Mo": 0.52}}, "list_of_orders": [{"order": "the ground state's order (spins opposed in none of the Cm–Mo pairs at 4.19 Å, all at 4.27 Å, all at 4.32 Å and all of the Cm–Cm pairs at 5.97 Å)", "energy_meV_per_magnetic_atom": -14.0}, {"order": "spins opposed in none of the Cm–Mo pairs at 4.19 Å, all at 4.27 Å, none at 4.32 Å and all of the Cm–Cm pairs at 5.97 Å", "energy_meV_per_magnetic_atom": -12.5}, {"order": "spins opposed in none of the Cm–Mo pairs at 4.19 Å, none at 4.27 Å, all at 4.32 Å and none of the Cm–Cm pairs at 5.97 Å", "energy_meV_per_magnetic_atom": -12.3}, {"order": "Cm opposed to Mo (spins opposed in all of the Cm–Mo pairs at 4.19 Å, all at 4.27 Å, all at 4.32 Å and none of the Cm–Cm pairs at 5.97 Å)", "energy_meV_per_magnetic_atom": -6.9}, {"order": "parallel spins", "energy_meV_per_magnetic_atom": 0}]}, "ground_state": {"method": "r²SCAN+U", "program": "dft", "energy_above_hull_meV_per_atom": 0}, "notes_on_the_results": {"notes": ["By their coarse meshes of k-points, the list's energies can be several meV off.", "The crystal's relaxation began in space group I4/m with 10 atoms in the primitive cell, and didn't keep that symmetry.", "Spins are parallel out to 4.19 Å, and opposed in all of the Cm–Mo pairs at 4.27 Å and in all at 4.32 Å. The spins form alternating (−1 1 1) layers, 3.0 Å apart. The pairs that O bridges at over 140° are Cm–O–Mo at 4.19 Å (162°), all parallel; and Cm–O–Mo at 4.27 Å (163°) and 4.32 Å (174°), all opposed.", "This is the lowest state found from 12 collinear starts. The list's distances and energies, per Cm or Mo atom, are from rougher runs with fewer k-points, on the structure relaxed from parallel spins. With the two compared states relaxed and with the full k-points, this state lies 14.3 meV per Cm or Mo atom below parallel spins. The list leaves out further states, from −6.5 up.", "The electrons with a U may settle in several states, and this is the lowest that a search found in this cell. The orbitals with a U have less symmetry than the starting structure, and the atoms were free to follow."]}}